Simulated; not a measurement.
{"formula": "NaBa3Ir2O9", "space_group": "P6_3/mmc", "property": "orbital make-up of the electronic states", "method": {"name": "r²SCAN, with Löwdin's projections of the states", "program": "our DFT code", "known_error": "In our tests on 61 crystals, our DFT code and VASP agreed within 0.05 eV on a centre and 1 point on a share nine times in ten, but another choice of orbitals often changes a share by 10 to 60% of itself, and typically moves a centre by 0.1 eV, or by 0.3 for an early metal's d and 0.7 for a metal's p."}, "notes": ["Our DFT code projects the states on free atoms' orbitals, made orthogonal by Löwdin's method, and our own script averages over energy, so counts and shares are approximate.", "A shell's centre is the mean energy of the middle 80% of its filled states, over all its element's atoms, and its marks are the means around their 10% and 90% points. Its count includes its share of the bonds, so a formally empty shell has one too.", "What a shell has below the lowest energy that is counted, as in the 2s bands of N, O and F, is left out, so its count can be short.", "Energies are from the valence-band top, and states are counted down to −12 eV, or −17 for Ba 5p. A shell may have gaps between its marks, so its centre is a mean and needn't be a level. Weight in a distant band can pull a mark far out, and the centre too.", "The shares of the highest filled and the lowest empty state are means over any states that are degenerate with them. Those within 0.3 eV can differ, since a flatter band nearby can outweigh that state.", "The rest of the states lies in shells that aren't named, such as most elements' outer s, or in no orbital, as between the atoms. Most metals' empty p shells aren't projected on, so their neighbours' counts and shares take in part of that weight.", "The empty d shell of Ba is projected on for the shares, and not for the counts.", "The d shell of Ba is wide enough to take in part of the neighbours' states, so its weight in the filled states can be too high.", "These states are calculated without spin–orbit coupling, which would split Ba 5p and Ir 5d, and could mix or swap the make-up of the band edges.", "The remaining notes are on the crystal's structure and ground state.", "The ground state's two gaps alone don't show whether spin–orbit coupling has inverted the bands.", "With spin–orbit coupling a gap in r²SCAN is usually too narrow, unless the bands are inverted, so it needn't be nearer the real one than the gap without.", "The magnetic orders were compared without spin–orbit coupling, which is strong on Ir, and can change which is lowest.", "r²SCAN can choose the wrong magnetic order, or give one to a crystal that really has none."], "caution": "The crystal's structure or ground state is in some doubt; see the notes after the results.", "structure": {"cell": {"a": 5.9, "c": 14.389}, "sites": [["Na", "2a", 0, 0, 0], ["Ba", "2b", 0, 0, 0.25], ["Ba", "4f", "1/3", "2/3", 0.0888], ["Ir", "4f", "1/3", "2/3", 0.6594], ["O", "6h", 0.5111, 0.0222, 0.25], ["O", "12k", 0.1784, 0.3568, 0.5894]], "relaxed_in": "r²SCAN", "starting_structure": "a measured one from the Crystallography Open Database"}, "values": {"filled_shells": {"Ba 5p": {"electrons_per_atom": 5.9, "centre_eV": -11.97, "lower_mark_eV": -12.2, "upper_mark_eV": -11.3}, "Ir 5d": {"electrons_per_atom": 6.2, "centre_eV": -5.21, "lower_mark_eV": -7.1, "upper_mark_eV": -0.6}, "O 2p": {"electrons_per_atom": 5.0, "centre_eV": -3.37, "lower_mark_eV": -6.4, "upper_mark_eV": -1.3}}, "shares_within_0.3_eV_of_the_valence_band_top_percent": {"O 2p": 50, "Ir 5d": 44, "Ba 5d": 4, "the rest": 3}, "shares_within_0.3_eV_of_the_conduction_band_bottom_percent": {"Ir 5d": 51, "O 2p": 42, "Ba 5d": 5, "the rest": 2}, "shares_of_the_highest_filled_state_percent": {"O 2p": 62, "Ir 5d": 34, "Ba 5d": 3, "the rest": 2}, "shares_of_the_lowest_empty_state_percent": {"Ir 5d": 53, "O 2p": 39, "Ba 5d": 5, "the rest": 2}}, "ground_state": {"method": "r²SCAN", "program": "our DFT code", "energy_above_hull_meV_per_atom": 0, "magnetic_order": "antiferromagnetic", "kind_of_order_is_decided_in_this_method": false}, "notes_on_the_results": {"notes": ["The highest energy at which Ba 5p holds most of the states is −11.67 eV, and the next band begins 4.00 eV above that.", "The remaining notes are on the crystal's structure and ground state.", "The magnetic order is undecided, since the states that were compared may fill their orbitals differently.", "Against the structure on which the magnetic orders were first compared, the lowest one's relaxation shifts atoms by up to 0.06 Å.", "Without a U, the gap in r²SCAN of a compound with moments on an open d shell can be several times too narrow."]}, "run_times": {"this_property": ["Our DFT code, r²SCAN single point with density of states, 2 runs (30 atoms, 108 k-points, 484-point k-mesh for the density of states, spin-polarised): 2.1 to 2.3 min each on 16 vCPUs (AMD EPYC).", "Of these, the runs added for the analysis of the shells (methods run: r²SCAN) used 34 vCPU-minutes.", "Of these, the runs added for the analysis of the band edges (methods run: r²SCAN) used 37 vCPU-minutes.", "A calculation may also rest on runs that weren't added for it."]}}